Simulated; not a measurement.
{"formula": "ScIr3B4", "space_group": "P6_3/m", "property": "surface energy and work function", "of": {"face": "(1 1 -2 0)", "terminations": ["Sc2B2, with B at 0.56 Å beneath it as cut", "B, with Ir at 0.11 Å beneath it as cut"]}, "method": {"name": "r²SCAN on a slab", "program": "dft", "known_error": "In our r²SCAN tests, work functions were 0.2 eV too low on average and up to 0.7 (37 faces of 16 crystals), and five elements' mean surface energies within 21% of measurement; compounds' are untested."}, "notes": ["The surface stress is rough: in our test on one face of a metal, it went from 0.8 to 1.9 N/m with the mesh and the thickness.", "The slab's two sides differ, so its energy and stress are their means, and any pair of numbers is in the order of the terminations.", "The slab is bare and stoichiometric. A learned potential (PET-OMat) chose its cut and starting positions, from which r²SCAN relaxed it, with its middle held. A reconstruction may have been missed, and no other thickness was tried.", "The values leave out spin–orbit coupling."], "structure": {"cell": {"a": 7.58, "c": 3.457}, "sites": [["Sc", "2c", "1/3", "2/3", 0.25], ["Ir", "6h", 0.3295, 0.0766, 0.25], ["B", "2b", 0, 0, 0], ["B", "6h", 0.4516, 0.4014, 0.25]], "relaxed_in": "r²SCAN", "starting_structure": "a measured one from the Crystallography Open Database", "slab": {"atoms": 48, "thickness_A": 11.4, "surface_cell": {"a": 3.46, "b": 13.13, "gamma": 90.0}}}, "values": {"mean_surface_energy_J_per_m2": 2.59, "work_function_eV": [3.52, 4.92], "mean_tensile_surface_stress_averaged_over_directions_N_per_m": 2.6, "outer_atoms_move_out_from_slab_middle_A": [{"Sc": -0.09, "B": -0.11}, {"B": -0.32}]}, "ground_state": {"method": "r²SCAN", "program": "dft", "energy_above_hull_meV_per_atom": 0, "magnetic_order": "none"}, "notes_on_the_results": {"notes": ["The cut breaks 22.0 Ir–B (2.15 to 2.42 Å), 19.8 Sc–B (2.58 to 2.60 Å), 19.8 Sc–Ir (2.89 to 3.12 Å) and 8.8 Ir–Ir (2.85 Å) bonds per nm², besides 4.4 B–B (2.16 Å) contacts, for the two new faces together.", "Another cut of this face gives 2.63 J/m², as the mean of its two sides."]}, "run_times": {"this_property": ["The learned potential PET-OMat, first guess at the structure, which DFT may not use (16 atoms): 9 s on 4 vCPUs (AMD EPYC).", "The learned potential PET-OMat, screening and relaxations of candidate slabs, 4 runs: from 2.0 min (at most 112 atoms, 1 face) to 5.3 min (at most 112 atoms, 11 faces) on 16 vCPUs (AMD EPYC), summing to 16 min.", "r²SCAN relaxation in a fixed cell, 5 runs (cell with vacuum): from 40 s (32 atoms, 55 k-points, 6 steps) to 3.5 min (96 atoms, 18 k-points, 8 steps) on 16 vCPUs (AMD EPYC), summing to 11 min.", "r²SCAN single point, 10 runs: from 11 s (16 atoms, 1,216 k-points) to 3.5 min (96 atoms, 40 k-points, cell with vacuum) on 16 vCPUs (AMD EPYC), summing to 12 min.", "Together these used 10 vCPU-hours.", "These runs were for 5 cuts of its faces together."]}}